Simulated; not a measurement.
{"formula": "Ni12CuGe3", "space_group": "P4/mmm", "property": "Bader charges", "method": {"name": "r²SCAN, with Bader's analysis of the density", "program": "our DFT code", "known_error": "In our tests on over 100 crystals, our DFT code's and VASP's mean charges of an element differed by 0.01 e in the median, and by about 0.3 e at most, in perchlorates, where our DFT code's match a calculation with all the electrons."}, "notes": ["Sites are numbered by element in the order of the structure's list, and are given only where an element's atoms differ by 0.05 e or more.", "A Bader charge is not an oxidation state: in a salt it's usually smaller, and in an alloy it also counts how the atoms share the space.", "Our own script averages the atoms' charges, and gives any maximum of the density on a bond between two like atoms of a non-metal or metalloid to those atoms.", "Electrons between the atoms, as in an electride, count as an atom's unless the density has a maximum there.", "The remaining notes are on the crystal's structure and ground state.", "r²SCAN can give a metal moments that are too large, or that the real one lacks, and can choose the wrong order."], "caution": "The crystal's structure or ground state is in some doubt; see the notes after the results.", "values": {"mean_charges_e": {"Ni": -0.06, "Cu": 0.04, "Ge": 0.22}, "charges_of_unlike_sites_e": {"Ni1": -0.01, "Ni2": -0.08, "Ni3": -0.07, "Ni4": -0.05, "Ni5": -0.07}, "mean_basin_volumes_Å3": {"Ni": 10.7, "Cu": 10.6, "Ge": 12.3}}, "structure": {"cell": {"a": 3.53, "c": 14.079}, "sites": [["Ni", "1a", 0, 0, 0], ["Ni", "1b", 0, 0, 0.5], ["Ni", "2g", 0, 0, 0.2504], ["Ni", "4i", 0, 0.5, 0.1235], ["Ni", "4i", 0, 0.5, 0.3742], ["Cu", "1c", 0.5, 0.5, 0], ["Ge", "1d", 0.5, 0.5, 0.5], ["Ge", "2h", 0.5, 0.5, 0.2461]], "relaxed_in": "r²SCAN", "starting_structure": "a calculated one from the Alexandria database"}, "ground_state": {"method": "r²SCAN", "program": "our DFT code", "energy_above_hull_meV_per_atom": 27, "magnetic_order": "ferromagnetic", "kind_of_order_is_decided_in_this_method": false}, "notes_on_the_results": {"notes": ["The remaining notes are on the crystal's structure and ground state.", "The magnetic order is undecided, since the lowest states are too close to rank with confidence."]}, "run_times": {"this_property": ["Our DFT code, r²SCAN single point with Bader charges (16 atoms, 1,352 k-points, spin-polarised): 98 s on 16 vCPUs (AMD EPYC)."]}}